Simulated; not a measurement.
{"formula": "RbZnScSe3", "space_group": "Cmcm", "property": "relaxed structure and formation energy", "method": {"name": "r²SCAN+rVV10", "program": "dft"}, "notes": ["A learned potential took the relaxation's first steps, and DFT finished it. No distortion of lower symmetry was looked for, except any that an order of spins or orbitals brings, so the crystal may be unstable against one.", "The hull is built from a list of measured and predicted phases of these elements, in the same method. Most of those were relaxed by a learned potential and then loosely by DFT, which in a few left the potential's cell as it was.", "In our tests the cohesive energies of 22 transition metals missed by 0.4 eV per atom on average, and a compound carries its elements' errors in proportion.", "A label such as Se1 counts that element's sites, in the structure's order.", "The formation energy is relative to bcc Rb, hcp Zn, hcp Sc (ferromagnetic in r²SCAN+rVV10, unlike the real metal; the moments lower that metal by about 40 meV per Sc atom) and trigonal Se.", "The gap in r²SCAN+rVV10 is typically 20 to 30% too narrow, by our tests."], "values": {"formation_energy_eV_per_atom": -1.538, "energy_above_hull_meV_per_atom": 0, "cohesive_energy_eV_per_atom": 4.01, "band_gap_eV": 1.95, "gap_is_direct": false, "least_direct_gap_eV": 2.0, "density_g_per_cm3": 4.61, "volume_Å3_per_atom": 25.99, "magnetic_order": "none", "dimensions_of_bonding": 3, "is_polar": false, "nearest_neighbours_Å": {"Zn–Se": 2.41, "Sc–Se": 2.73, "Rb–Se": 3.42}, "neighbours": {"Rb": "8 Se (2 at 3.42, 4 at 3.52 and 2 at 3.67 Å)", "Zn": "4 Se (2 at 2.41 and 2 at 2.48 Å) [ZnSe₄ tetrahedron, angles 106 to 119°]", "Sc": "6 Se (4 at 2.73 and 2 at 2.76 Å) [ScSe₆ octahedron]", "Se1": "2 Zn at 2.48 Å (106° apart), 2 Sc at 2.76 Å and 2 Rb at 3.42 Å", "Se2": "1 Zn at 2.41 Å, 2 Sc at 2.73 Å and 3 Rb (2 at 3.52 and 1 at 3.67 Å)"}, "shortest_distances_of_other_pairs_Å": {"Zn–Sc": 3.33, "Rb–Zn": 3.81, "Rb–Rb": 3.97, "Zn–Zn": 3.97, "Sc–Sc": 3.97}, "lowest_mixture_of_other_formulas": [{"formula": "RbScSe2", "space_group": "R-3m", "share_of_atoms": 0.667, "formation_energy_eV_per_atom": -1.867, "structure_is_by_analogy": true}, {"formula": "ZnSe", "space_group": "F-43m", "share_of_atoms": 0.333, "formation_energy_eV_per_atom": -0.828, "structure_is_from": "the Materials Project"}], "energy_above_that_mixture_meV_per_atom": -17}, "structure": {"cell": {"a": 3.966, "b": 15.06, "c": 10.442}, "sites": [["Rb", "4c", 0, 0.2546, 0.25], ["Zn", "4c", 0, 0.5387, 0.25], ["Sc", "4a", 0, 0, 0], ["Se", "4c", 0, 0.9398, 0.25], ["Se", "8f", 0, 0.3802, 0.5512]], "relaxed_in": "r²SCAN+rVV10", "before_relaxation": {"source": "a calculated one, made by putting other elements into a structure from the Materials Project or the Crystallography Open Database and relaxing it with the learned potential PET-OMat", "space_group": "Cmcm", "cell": {"a": 4.022, "b": 15.552, "c": 10.568}, "sites": [["Rb", "4c", 0, 0.2526, 0.25], ["Zn", "4c", 0, 0.5352, 0.25], ["Sc", "4a", 0, 0, 0], ["Se", "4c", 0, 0.9388, 0.25], ["Se", "8f", 0, 0.3842, 0.552]]}}, "notes_on_the_results": {"notes": ["Through its 4 Se, Zn shares edges with 4 Sc, and corners with 2 Zn (Zn–Se–Zn 106°). Through its 6 Se, Sc shares edges with 4 Zn and 2 Sc, and corners with 2 Sc (Sc–Se–Sc 142°). That count leaves out Rb.", "No other structure of this formula was found to lie lower.", "No moments survive from a start with parallel spins.", "The band gap is indirect, from Γ to the zone-boundary point k = (0, 1, 0). The least direct gap lies at Γ. Here k is in the reciprocal axes of the conventional cell."], "on_the_method": {"known_error": "On compounds with a large volume per atom in our tests, it missed measured formation enthalpies by 0.06 eV per atom and volumes by 1.7% on average. Its competing phases and elements may have used any of our builds. Put on one zero, their energies agreed within 0.13 meV per atom in nine of ten, but about one magnetic run in fifty ended in another state."}}, "run_times": {"relaxation_and_ground_state": ["The learned potential PET-MAD, first guess at the structure, which DFT may not use (12 atoms): 13 s on 4 vCPUs (Intel Xeon).", "r²SCAN+rVV10 single point, 2 runs (12 atoms): 20 s (120 k-points) and 27 s (48 k-points, spin-polarised) on 4 vCPUs (Intel Xeon).", "r²SCAN+rVV10 relaxation (12 atoms, 48 k-points, 5 steps): 11 s on 16 vCPUs (Intel Xeon).", "r²SCAN+rVV10 single point with band energies (12 atoms, 48 k-points, bands at 66 k-points): 8 s on 16 vCPUs (Intel Xeon).", "r²SCAN+rVV10 single point with band energies (12 atoms, 48 k-points, bands at 18 k-points): 20 s on 4 vCPUs (Intel Xeon).", "Together these used 10 vCPU-minutes."]}}